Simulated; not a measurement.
{"formula": "VCrGaC", "space_group": "P-3m1", "property": "Bader charges", "method": {"name": "r²SCAN, with Bader's analysis of the density", "program": "our DFT code", "known_error": "In our tests on over 100 crystals, our DFT code's and VASP's mean charges of an element differed by 0.01 e in the median, and by about 0.3 e at most, in perchlorates, where our DFT code's match a calculation with all the electrons."}, "notes": ["Sites are numbered by element in the order of the structure's list, and are given only where an element's atoms differ by 0.05 e or more.", "A Bader charge is not an oxidation state: in a salt it's usually smaller, and in an alloy it also counts how the atoms share the space.", "Our own script averages the atoms' charges, and gives any maximum of the density on a bond between two like atoms of a non-metal or metalloid to those atoms.", "Electrons between the atoms, as in an electride, count as an atom's unless the density has a maximum there.", "The remaining notes are on the crystal's structure and ground state.", "r²SCAN puts the magnetic metals Cr, Fe and Co too low in energy beside many of their compounds, so one that has been made can seem unstable, most of all where that element is among its competing phases.", "r²SCAN can give a metal moments that are too large, or that the real one lacks, and can choose the wrong order."], "caution": "The crystal's structure or ground state is in some doubt; see the notes after the results.", "values": {"mean_charges_e": {"V": 1.21, "Cr": 1.0, "Ga": -0.54, "C": -1.67}, "charges_of_unlike_sites_e": {"C1": -1.79, "C2": -1.55}, "mean_basin_volumes_Å3": {"V": 9.4, "Cr": 9.9, "Ga": 17.3, "C": 10.2}}, "structure": {"cell": {"a": 2.898, "c": 12.884}, "sites": [["V", "2d", "1/3", "2/3", 0.0862], ["Cr", "2d", "1/3", "2/3", 0.4126], ["Ga", "2d", "1/3", "2/3", 0.7498], ["C", "1a", 0, 0, 0], ["C", "1b", 0, 0, 0.5]], "relaxed_in": "r²SCAN", "starting_structure": "a calculated one from the Open Quantum Materials Database"}, "ground_state": {"method": "r²SCAN", "program": "our DFT code", "energy_above_hull_meV_per_atom": 32, "magnetic_order": "antiferromagnetic"}, "notes_on_the_results": {"notes": ["The remaining notes are on the crystal's structure and ground state.", "In its magnetic order, a distortion strains the crystal by up to 0.4% and shifts atoms by up to 0.05 Å, which is averaged out in the structure that is given."]}, "run_times": {"this_property": ["Our DFT code, r²SCAN single point with Bader charges (32 atoms, 240 k-points, spin-polarised): 3.1 min on 16 vCPUs (AMD EPYC)."]}}